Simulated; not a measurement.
{"formula": "Sr2SiO3Cl2", "space_group": "I4/m", "property": "lattice thermal conductivity", "of": {"temperature_K": 300}, "method": {"name": "the phonons' Boltzmann equation with three-phonon, four-phonon and isotope scattering, and wave-like tunnelling between branches, on forces from r²SCAN", "program": "The DFT code, phono3py 4.13 and FourPhonon 1.3, with our own scripts for the force constants", "known_error": "In our test of r²SCAN near 300 K on 7 crystals with such strongly damped phonons, it was typically a factor of 1.4 from the measured value, and mostly too low."}, "notes": ["The crystal is taken as perfectly ordered, and any mixing of its elements on one kind of site, as in a solid solution, would usually lower the conductivity, and greatly if their masses differ widely.", "The conductivity is a mean over directions, for the perfect lattice as it is at 0 K, whether or not that survives to this temperature.", "The force constants were fitted to the forces in 46 randomly displaced supercells, with Born charges found by perturbation theory with r²SCAN.", "The strongest bonds set the cubic forces' share, which says little of a loosely held atom.", "The carriers' medians are weighted by the heat that each mode carries, and that of the free path needn't be the product of the other two. These medians follow whichever modes still carry the heat, so more scattering can raise them.", "Branches are counted from the lowest at each wavevector.", "The phonons' mesh has 250 wavevectors, and a listed mode's share of the heat is that of all its equivalent wavevectors together. The modes nearest Γ also stand for the longer waves that the mesh misses, so their shares, and those of the lowest frequencies, depend on the mesh. The four-phonon rates are sampled at random, so the lifetime and share of a mode that is scattered mostly that way can be far off.", "Tunnelling between branches is in the conductivity, and is left out of the shares of the heat and of the medians.", "An element's sites are numbered in the order in which the structure lists them.", "Wavevectors q are in the reciprocal axes of the conventional cell.", "The remaining notes are on the crystal's structure and ground state.", "The gap in r²SCAN is typically 20 to 30% too narrow, by our tests."], "caution": "Some of these results are doubtful; see the notes after them.", "structure": {"cell": {"a": 11.207, "c": 9.528}, "sites": [["Sr", "16i", 0.0823, 0.2512, 0.2304], ["Si", "8h", 0.3179, 0.4044, 0], ["O", "8h", 0.3366, 0.5508, 0], ["O", "16i", 0.1281, 0.7549, 0.3538], ["Cl", "4d", 0, 0.5, 0.25], ["Cl", "4e", 0, 0, 0.2029], ["Cl", "8h", 0.1, 0.7453, 0]], "relaxed_in": "r²SCAN", "starting_structure": "a calculated one from the Materials Project"}, "values": {"conductivity_W_per_m_K": 0.99, "conductivity_by_axis_W_per_m_K": {"a": 0.94, "b": 0.94, "c": 1.1}, "isotopically_pure_conductivity_W_per_m_K": 0.99, "conductivity_in_100_nm_grains_W_per_m_K": 0.85, "conductivity_by_axis_within_one_100_nm_grain_W_per_m_K": {"a": 0.82, "b": 0.82, "c": 0.91}, "frequency_below_which_heat_is_carried_in_100_nm_grains_cm-1": {"50%": 46, "90%": 177}, "percent_of_heat_by_the_lowest_three_branches_in_100_nm_grains": 52, "lattice_thermal_diffusivity_mm2_per_s": 0.56, "isochoric_heat_capacity_MJ_per_m3_K": 1.77, "heat_carriers": {"median_free_path_nm": 12, "median_speed_km_per_s": 2.2, "median_lifetime_ps": 3.8, "percent_of_heat_capacity_that_carries_half_the_heat": 0.43}, "frequency_below_which_heat_is_carried_cm-1": {"50%": 39, "90%": 156}, "percent_of_heat_by_frequency_cm-1": {"0 to 25": 18, "25 to 50": 44, "50 to 75": 13, "75 to 100": 6, "100 to 125": 4, "125 to 150": 4, "150 to 175": 3, "175 to 200": 2, "200 to 225": 1, "over 225": 5}, "percent_of_heat_by_branch": {"1": 16, "2": 29, "3": 16, "4": 5, "5": 3, "6": 2, "7 to 96": 29}, "modes_that_carry_the_most_heat": [{"branch": 2, "at": "q = (1/5, 0, 1/5)", "equivalent_wavevectors": 8, "frequency_cm-1": 29, "speed_km_per_s": 3.0, "lifetime_ps": 17, "percent_of_heat": 8.4}, {"branch": 3, "at": "q = (1/5, 0, 0)", "equivalent_wavevectors": 4, "frequency_cm-1": 35, "speed_km_per_s": 5.7, "lifetime_ps": 8.6, "percent_of_heat": 7.8}, {"branch": 1, "at": "q = (1/5, 0, 0)", "equivalent_wavevectors": 4, "frequency_cm-1": 13, "speed_km_per_s": 2.0, "lifetime_ps": 54, "percent_of_heat": 6.3}, {"branch": 3, "at": "q = (0, 0, 1/5)", "equivalent_wavevectors": 2, "frequency_cm-1": 35, "speed_km_per_s": 4.5, "lifetime_ps": 11, "percent_of_heat": 3.9}, {"branch": 2, "at": "q = (0, 0, 1/5)", "equivalent_wavevectors": 2, "frequency_cm-1": 16, "speed_km_per_s": 2.3, "lifetime_ps": 34, "percent_of_heat": 3.3}, {"branch": 1, "at": "q = (0, 0, 1/5)", "equivalent_wavevectors": 2, "frequency_cm-1": 16, "speed_km_per_s": 2.3, "lifetime_ps": 34, "percent_of_heat": 3.3}, {"branch": 2, "at": "q = (1/5, 1/5, 0)", "equivalent_wavevectors": 4, "frequency_cm-1": 27, "speed_km_per_s": 3.4, "lifetime_ps": 11, "percent_of_heat": 3.1}, {"branch": 2, "at": "q = (2/5, 0, 1/5)", "equivalent_wavevectors": 8, "frequency_cm-1": 38, "speed_km_per_s": 3.0, "lifetime_ps": 5.7, "percent_of_heat": 2.2}], "heat_capacity_weighted_anharmonic_linewidth_percent_of_frequency": 4.4, "cubic_forces_at_classical_thermal_displacements_percent_of_harmonic": 15, "four_phonon_percent_of_heat_carrying_phonons_scattering": 16, "tunnelling_percent_of_conductivity": 33}, "ground_state": {"method": "r²SCAN", "program": "dft", "energy_above_hull_meV_per_atom": 0, "magnetic_order": "none"}, "notes_on_the_results": {"notes": ["The conductivity would be 16% higher without four-phonon scattering, and unchanged in the relaxation-time approximation.", "Our own correction for the longest sound waves, which phono3py's mesh samples poorly, gives 11% of the conductivity.", "The grains' walls are taken to scatter every phonon. The conductivity in grains includes 0.32 W/(m K) of tunnelling, which was calculated again with the walls' scattering added to the modes' widths. The values by axis within one grain include tunnelling.", "Tunnelling isn't calculated again for the mean values without four-phonon scattering and with one isotope of each element, but is held at 0.32 W/(m K).", "By the fitted force constants, the lowest optical mode at Γ is 42 cm⁻¹, with 98% of its kinetic energy on Cl (68% on Cl1 and 31% on Cl3); and the lowest mode of the waves that double the cell, at the zone-boundary point q = (0, 0, 1), is 28 cm⁻¹, with 75% of its kinetic energy on Sr and 15% on Cl. Under 40 cm⁻¹ the fit can be off by tens of cm⁻¹, and can hide a weak instability. A mode can be low because its atoms are heavy, so these shares needn't show which atom is held most loosely.", "At 300 K its phonons are strongly damped. Heat then also shifts their frequencies, which is left out, and can change the value by a third or more.", "A separate calculation of its harmonic spectrum, by frozen waves, found no imaginary mode at its own wavevectors."]}, "run_times": {"this_property": ["Drawing of randomly displaced supercells: 3 s on 4 vCPUs (AMD EPYC).", "r²SCAN single point, 50 runs: from 12 s (96 atoms, 2 k-points) to 48 s (160 atoms, 4 k-points) on 16 vCPUs, summing to 20 min.", "r²SCAN DFPT permittivity and Born charges with their ground state (32 atoms, 3×3×3 k-mesh, further k-points of its own for the field's response): 23 s on 16 vCPUs (AMD EPYC).", "phono3py and FourPhonon, phonon Boltzmann transport with three-phonon scattering and randomly sampled four-phonon processes, after a fit of force constants to given forces (32 atoms, 250 three-phonon q-points): 4.6 min on 16 vCPUs (AMD EPYC).", "Together these used 6.7 vCPU-hours."]}}